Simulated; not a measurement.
{"material": "amorphous Ge₃₇Te₆₃", "family": "selector and phase-change alloys", "design": {"base": "Te", "second": "Ge", "second_percent": 37, "third": null, "third_percent": 0, "fourth": null, "fourth_percent": 0}, "nominal_atomic_percent": {"Ge": 37.0, "Te": 63.0}, "method": "One cell of this glass, which learned potentials quenched from the melt and DFT then relaxed. One cell's values scatter about the glass's. The melts were cooled under a load, which was chosen to bring six trial glasses near their measured densities. So fast a quench leaves more disorder than a real glass has, and the composition may really crystallise or unmix. VASP then calculated the cells in r²SCAN+rVV10 at one k-point, without spin. A cell counts as relaxed if no force is over 0.15 eV/Å. A learned potential proposes how the ions follow a strain or a field, and directions in which it slides are pinned. That can leave one cell's modulus a fifth too high. The moduli are Voigt's averages, an upper bound. Neighbours are counted within 0.4 Å of the sum of their covalent radii but not across four-membered rings, and their means are over the atoms. The mean bond length averages each kind of bond's median. The formation energy is from the elements' crystals and molecules, whose runs had their own cutoff and k-meshes, with no correction. The electrons' responses are plain r²SCAN's. The spectrum is of independent electrons on a finer mesh, with the empty bands raised by HSE06's shift. Tauc's line is fitted where α is 100,000 to 400,000 per cm. The index is at 1550 nm, from that spectrum alone. The index leaves out the defects' absorption, below the Tauc gap or under 0.25 eV in r²SCAN. A nearly gapless cell's index can be a fifth from the others'.", "check_against_measurements": {"summary": "Against measurements on chalcogenide films and glasses, this method's mean error, and its root-mean-square error in a change, were: density 3% low and 4% (32 cases, and 1 with no value); Young's modulus 14% low and 20% (32 cases); index 7% high and 11% (18 cases); dielectric constant κ 4% high and 24% (8 cases, and 2 with no value); Tauc gap 22% low and 29% (27 cases). Over amorphous materials of all sorts, they were 1% high and 2% for 50 bond lengths, and 1% high and 13% for 53 coordination numbers. Between like materials the Tauc gap did no better than predicting no change. There were too few cases to judge dielectric constant κ. No formation energy or thermal conductivity was compared.", "properties": {"density": {"bar": "met", "least_change_taken_as_resolved": "10%"}, "Young's modulus": {"bar": "missed, with an error in a change of 20%, against a bar of 13% and 44% for predicting no change", "least_change_taken_as_resolved": "22%"}, "refractive index": {"bar": "missed, with an error in a change of 11%, against a bar of 3.5% and 22% for predicting no change", "least_change_taken_as_resolved": "13%"}, "mean bond length": {"bar": "missed, with an error in a change of 2.7% among films, against a bar of 2% and 22% for predicting no change", "least_change_taken_as_resolved": "4%"}, "mean coordination number": {"bar": "missed, with an error in a change of 13% (15% among films), against a bar of 10% and 69% for predicting no change", "least_change_taken_as_resolved": "17%"}}, "failed": {"Tauc gap, between like materials": "an error in a change of 29%, against a bar of 9% and 24% for predicting no change"}}, "atoms_in_the_cell": {"Ge": 37, "Te": 63}, "density_g_per_cm3": 5.44, "youngs_modulus_gpa": 24.455, "mean_coordination": 2.76, "mean_bond_length_angstrom": 2.686, "formation_energy_ev_per_atom": 0.064, "bulk_modulus_gpa": 19.306, "shear_modulus_gpa": 9.487, "failures": [], "structure_from_the_learned_potential": {"cubic_cell_side_angstrom": 14.741, "positions_angstrom": {"Ge": [[14.492, 7.734, 3.777], [10.549, 7.447, 10.675], [14.115, 11.789, 12.232], [10.695, 9.735, 13.188], [8.977, 5.999, 13.173], [0.179, 3.12, 10.06], [1.484, 3.637, 3.486], [3.777, 1.062, 2.412], [11.889, 2.923, 8.124], [8.573, 5.546, 6.925], [11.709, 7.925, 6.554], [11.371, 13.723, 7.509], [10.612, 14.105, 5.068], [11.358, 0.561, 1.708], [2.942, 7.367, 11.235], [8.514, 1.457, 13.84], [7.365, 1.07, 4.758], [14.556, 0.596, 7.962], [3.743, 8.849, 3.268], [8.357, 3.943, 8.778], [2.166, 9.739, 11.176], [3.53, 12.21, 13.066], [0.101, 3.45, 13.754], [5.158, 7.763, 7.719], [0.625, 14.625, 4.036], [7.09, 13.739, 11.063], [7.454, 12.755, 7.177], [5.133, 13.58, 14.484], [2.1, 6.571, 6.201], [6.094, 2.161, 13.924], [5.692, 5.835, 4.511], [4.07, 12.635, 3.943], [4.089, 11.514, 8.753], [4.436, 9.69, 1.082], [11.3, 8.812, 2.477], [0.735, 1.363, 0.229], [10.72, 13.46, 12.779]], "Te": [[6.331, 0.778, 2.211], [5.786, 11.648, 2.07], [9.089, 14.156, 0.695], [14.287, 8.352, 6.283], [13.145, 1.191, 10.123], [12.155, 13.158, 3.146], [5.356, 7.276, 10.373], [13.122, 11.883, 6.529], [2.356, 10.613, 4.459], [7.907, 7.88, 7.681], [8.126, 7.224, 0.995], [9.573, 10.047, 0.952], [9.955, 1.715, 4.02], [11.123, 5.376, 6.391], [6.183, 0.096, 8.173], [12.777, 0.18, 13.849], [11.597, 7.089, 13.148], [10.328, 9.391, 4.862], [10.107, 4.815, 10.543], [9.411, 0.795, 11.483], [5.208, 11.25, 11.153], [3.535, 13.902, 7.89], [8.093, 13.104, 4.656], [5.03, 0.475, 12.092], [0.33, 4.5, 5.821], [1.948, 5.937, 9.202], [2.171, 9.815, 8.456], [0.308, 6.067, 14.085], [1.502, 13.287, 11.779], [14.012, 5.543, 9.716], [9.451, 1.762, 7.88], [8.528, 8.704, 11.743], [13.023, 1.402, 6.051], [3.124, 2.638, 0.471], [2.155, 6.775, 3.157], [1.781, 2.339, 8.117], [4.529, 4.91, 2.434], [7.329, 12.337, 13.511], [11.91, 8.924, 8.978], [6.021, 3.392, 9.787], [9.844, 3.551, 0.064], [6.33, 4.338, 12.377], [11.105, 6.328, 1.764], [7.186, 4.419, 1.128], [12.426, 3.088, 12.858], [5.92, 8.253, 14.23], [9.463, 11.986, 8.529], [12.207, 12.549, 10.637], [1.891, 2.855, 11.923], [13.762, 9.54, 2.103], [5.79, 10.762, 6.956], [2.362, 13.63, 1.99], [4.517, 5.142, 6.72], [0.439, 12.791, 8.135], [2.379, 10.209, 14.353], [14.23, 1.886, 2.589], [13.344, 5.418, 3.533], [14.376, 9.248, 11.813], [2.986, 6.186, 13.604], [6.074, 8.397, 4.332], [7.957, 4.652, 4.562], [13.223, 12.163, 14.651], [2.862, 1.625, 4.789]]}}, "structure_relaxed_by_dft": {"cubic_cell_side_angstrom": 14.849, "positions_angstrom": {"Ge": [[14.608, 7.811, 3.68], [10.683, 7.547, 10.66], [14.336, 11.893, 12.409], [10.76, 9.88, 13.288], [9.214, 6.203, 13.302], [0.123, 3.077, 10.077], [1.479, 3.659, 3.299], [4.009, 1.109, 2.289], [11.819, 2.81, 7.976], [8.653, 5.595, 7.142], [11.723, 8.228, 6.569], [11.239, 13.798, 7.682], [10.547, 14.1, 5.184], [11.296, 0.682, 1.882], [2.936, 7.08, 11.233], [8.705, 1.602, 14.041], [7.252, 0.903, 4.708], [14.483, 0.508, 7.879], [3.894, 8.916, 3.278], [8.475, 3.998, 9.017], [2.267, 9.427, 11.048], [3.412, 12.188, 13.353], [0.278, 3.227, 13.834], [5.152, 7.891, 7.658], [1.213, 0.134, 4.38], [7.457, 14.061, 10.909], [7.266, 12.912, 7.303], [5.369, 13.629, 14.244], [1.989, 6.588, 6.028], [6.209, 2.23, 13.948], [5.784, 5.919, 4.524], [4.414, 12.679, 4.071], [4.018, 11.783, 9.047], [4.462, 9.803, 1.052], [11.17, 8.992, 2.663], [0.946, 1.078, 0.211], [11.002, 13.671, 13.118]], "Te": [[6.553, 0.651, 2.072], [5.892, 11.802, 1.844], [9.187, 14.332, 0.654], [14.322, 8.468, 6.207], [13.082, 1.237, 10.04], [11.888, 13.154, 3.13], [5.386, 7.246, 10.328], [12.886, 11.785, 6.771], [2.543, 10.723, 4.497], [7.921, 7.958, 7.746], [8.229, 7.269, 0.979], [9.538, 10.105, 0.953], [9.85, 1.633, 4.191], [11.263, 5.652, 6.818], [5.782, 0.175, 7.988], [13.091, 0.288, 14.004], [11.826, 7.303, 13.15], [10.433, 9.977, 5.012], [10.315, 4.849, 10.711], [9.62, 0.797, 11.72], [4.735, 10.444, 11.735], [3.31, 13.836, 7.375], [8.014, 13.079, 4.786], [5.329, 0.66, 11.988], [0.238, 4.407, 5.67], [1.868, 5.877, 9.135], [2.181, 9.932, 8.499], [0.369, 5.81, 14.305], [1.659, 13.212, 11.691], [14.057, 5.518, 9.718], [9.317, 1.735, 8.032], [8.63, 8.755, 11.873], [12.941, 1.282, 5.941], [3.446, 2.615, 0.281], [2.249, 6.855, 3.074], [1.608, 2.253, 8.021], [4.698, 5.017, 2.389], [7.284, 12.259, 12.979], [11.871, 9.344, 8.958], [6.052, 3.719, 10.027], [10.085, 3.653, 0.137], [6.529, 4.541, 12.697], [10.606, 6.443, 2.611], [7.428, 4.457, 1.196], [12.693, 3.155, 12.879], [5.834, 8.571, 14.082], [9.284, 12.136, 8.698], [12.253, 12.455, 10.934], [1.942, 2.742, 11.848], [13.617, 9.509, 1.976], [5.703, 10.854, 7.206], [2.569, 13.745, 2.306], [4.431, 5.282, 6.68], [0.338, 12.822, 8.09], [2.173, 10.524, 0.067], [14.594, 1.659, 2.616], [13.472, 5.454, 3.391], [14.739, 9.336, 12.134], [2.991, 6.317, 13.766], [6.204, 8.5, 4.447], [7.872, 4.469, 4.919], [13.749, 12.426, 0.032], [3.326, 2.024, 4.639]]}}, "run_times": ["melt and quench on a learned NEP in LAMMPS, and an anneal on PET-MAD-S 1.6, 6 runs (100 atoms): 1,169 to 1,877 s each on 4 vCPUs (AMD EPYC).", "r²SCAN+rVV10 relaxation in VASP, 6 runs (100 atoms): 411 to 1,979 s each on 16 vCPUs (AMD EPYC, Intel Xeon).", "r²SCAN response to a field in VASP, 3 runs (100 atoms): 2,071 to 3,984 s each on 16 vCPUs (AMD EPYC, Intel Xeon).", "r²SCAN+rVV10 force constants in VASP, 3 runs (100 atoms): 583 to 818 s each on 16 vCPUs (AMD EPYC).", "r²SCAN+rVV10 elastic constants in VASP, 6 runs (100 atoms): 784 to 2,289 s each on 16 vCPUs (AMD EPYC, Intel Xeon).", "HSE06 levels in VASP, 4 runs (100 atoms): 196 to 401 s each on 16 vCPUs (AMD EPYC, Intel Xeon).", "r²SCAN optical spectrum in VASP, 4 runs (100 atoms): 448 to 882 s each on 16 vCPUs (AMD EPYC, Intel Xeon).", "r²SCAN response to a field in VASP, with no result: 59 s on 16 vCPUs (Intel Xeon)."]}